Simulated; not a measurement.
{"formula": "KCr2Cl6", "space_group": "P-31m", "property": "orbital make-up of the electronic states", "method": {"name": "r²SCAN+U+rVV10 (U = 1 eV on Cr), with Löwdin's projections of the states", "program": "our DFT code", "known_error": "In our tests on eleven compounds of Cr to Ni, VASP's U, which acts on other orbitals than our DFT code's, gave the d states 1 to 9 points more of the valence edge, in one made the lowest empty state another band's, and moved the d states' centre up by up to 0.4 eV and the anion's p down by up to 0.6 in the five where those were compared, while another choice of orbitals often changes a share by 10 to 60% of itself."}, "notes": ["Our DFT code projects the states on free atoms' orbitals, made orthogonal by Löwdin's method, and our own script averages over energy, so counts and shares are approximate.", "A shell's centre is the mean energy of the middle 80% of its filled states, over all its element's atoms, and its marks are the means around their 10% and 90% points. Its count includes its share of the bonds, so a formally empty shell has one too.", "Energies are from the valence-band top, and states are counted down to −17 eV. A shell may have gaps between its marks, so its centre is a mean and needn't be a level. Weight in a distant band can pull a mark far out, and the centre too.", "The U lowers the filled states of the shell that it acts on and raises the empty ones, so these figures depend on its size.", "The shares of the highest filled and the lowest empty state are means over any states that are degenerate with them. Those within 0.3 eV can differ, since a flatter band nearby can outweigh that state.", "The rest of the states lies in shells that aren't named, such as most elements' outer s, or in no orbital, as between the atoms. Most metals' empty p shells aren't projected on, so their neighbours' counts and shares take in part of that weight.", "The remaining notes are on the crystal's structure and ground state.", "In our tests on five chlorides and bromides, the gap in r²SCAN with a U was up to 1.5 eV too narrow.", "r²SCAN+U+rVV10 can choose the wrong magnetic order, or give one to a crystal that really has none."], "caution": "The crystal's structure or ground state is in some doubt; see the notes after the results.", "structure": {"cell": {"a": 6.317, "c": 6.736}, "sites": [["K", "1a", 0, 0, 0], ["Cr", "2d", "1/3", "2/3", 0.5], ["Cl", "6k", 0.3699, 0, 0.2965]], "relaxed_in": "r²SCAN+U+rVV10 (U = 1 eV on Cr)", "starting_structure": "a calculated one from the Alexandria database"}, "values": {"filled_shells": {"K 3p": {"electrons_per_atom": 6.0, "centre_eV": -13.73, "lower_mark_eV": -13.8, "upper_mark_eV": -13.7}, "Cr 3d": {"electrons_per_atom": 4.5, "centre_eV": -3.41, "lower_mark_eV": -6.1, "upper_mark_eV": -1.4}, "Cl 3p": {"electrons_per_atom": 5.5, "centre_eV": -4.22, "lower_mark_eV": -5.7, "upper_mark_eV": -2.8}}, "shares_within_0.3_eV_of_the_valence_band_top_percent": {"Cr 3d": 64, "Cl 3p": 30, "the rest": 6}, "shares_within_0.3_eV_of_the_conduction_band_bottom_percent": {"Cr 3d": 60, "Cl 3p": 36, "the rest": 4}, "shares_of_the_highest_filled_state_percent": {"Cr 3d": 64, "Cl 3p": 30, "the rest": 6}, "shares_of_the_lowest_empty_state_percent": {"Cr 3d": 61, "Cl 3p": 34, "the rest": 4}, "other_spins_edge_below_the_valence_band_top_eV": 2.79, "other_spins_edge_above_the_conduction_band_bottom_eV": 2.16, "top_and_bottom_have_opposite_spins": false}, "ground_state": {"method": "r²SCAN+U+rVV10", "program": "our DFT code", "energy_above_hull_meV_per_atom": 41, "magnetic_order": "ferromagnetic", "kind_of_order_is_decided_in_this_method": false}, "notes_on_the_results": {"notes": ["The highest energy at which K 3p holds most of the states is −13.63 eV, and the next band begins 7.15 eV above that.", "The remaining notes are on the crystal's structure and ground state.", "The magnetic order is undecided, since the lowest states are too close to rank with confidence.", "In its magnetic order, a distortion strains the crystal by up to 1.7% and shifts atoms by up to 0.08 Å, which is averaged out in the structure that is given.", "The electrons with a U may settle in several states, and this is the lowest that a search found in this cell."]}, "run_times": {"this_property": ["Our DFT code, r²SCAN+U+rVV10 single point with density of states (9 atoms, 180 k-points, 900-point k-mesh for the density of states, spin-polarised): 56 s on 16 vCPUs (Intel Xeon)."]}}